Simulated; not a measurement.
{"formula": "KAlH4", "space_group": "I4_1/a", "property": "spin–orbit splittings at the band edges", "method": {"name": "r²SCAN with spin–orbit coupling", "program": "dft", "known_error": "In our tests on 11 semiconductors with no atom heavier than tellurium, r²SCAN's split-off energies were typically 5% under the measured ones (in Carrier and Wei, arXiv:cond-mat/0403409), while its gaps are usually too narrow, and its spin splittings have had only one test against measurement (Sakano et al., arXiv:1205.3005)."}, "notes": ["The bands, and so the gap, were made self-consistent with spin–orbit coupling, with no atom moved.", "The crystal has an inversion, which with time reversal keeps every level twofold, so no band's spins are split.", "Coordinates of k are in the reciprocal axes of the conventional cell.", "The remaining notes are on the crystal's structure and ground state.", "The gap in r²SCAN is typically 20 to 30% too narrow, by our tests."], "values": {"r²SCAN_gap_without_the_coupling_eV": 5.16, "r²SCAN_gap_with_the_coupling_eV": 5.15, "valence_top_at": "near k = (0.27, 0.19, 0)", "conduction_bottom_at": "Γ", "valence_spin_splitting_meV": 0, "valence_spin_splitting_coefficient_α_eV_Å": 0, "conduction_spin_splitting_meV": 0, "conduction_spin_splitting_coefficient_α_eV_Å": 0}, "structure": {"origin_choice": 2, "cell": {"a": 5.346, "c": 12.599}, "sites": [["K", "4a", 0, 0.25, 0.125], ["Al", "4b", 0, 0.25, 0.625], ["H", "16f", 0.094, 0.0167, 0.6974]], "relaxed_in": "r²SCAN", "starting_structure": "a calculated one from the Materials Project"}, "ground_state": {"method": "r²SCAN", "program": "dft", "energy_above_hull_meV_per_atom": 0, "magnetic_order": "none"}, "notes_on_the_results": {"notes": ["Without the coupling, neither edge is a threefold level that lies clear of the other bands, so no split-off energy is given."]}, "run_times": {"this_property": ["r²SCAN+SOC single point with band energies (12 atoms, 75 k-points, with a search for the band edges over many further k-points): 6 s on 16 vCPUs (Intel Xeon)."]}}